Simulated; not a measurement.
{"formula": "KHF2", "space_group": "I4/mcm", "property": "a first look at the phonon spectrum and its stability", "method": {"name": "harmonic phonons in a learned potential, starting from the crystal as relaxed in r²SCAN", "program": "the learned potential PET-OMat", "settings": {"potential": "PET-OMat"}, "run_in": "PET-OMat", "by_quantity": ["standard entropy: PET-OMat, harmonic, on a structure that the potential relaxed and DFT didn't, at 298 K", "heat capacity: PET-OMat, harmonic, at constant volume, on a structure that the potential relaxed and DFT didn't, at 298 K", "highest phonon at Γ without LO–TO splitting: PET-OMat, harmonic, on a structure that the potential relaxed and DFT didn't"], "in_general": "The potential, and not DFT, relaxes the crystal. Force constants come from moving each atom in a supercell. A potential has no electric fields or spins, so the LO–TO splitting is missing. In PET-MAD, 14 of 217 non-magnetic crystals known at room temperature have imaginary modes, and nine in ten of the stable ones' entropies lie within 8% of measured ones (CRC Handbook; Robie and Hemingway, 1995). The potential gives the forces, and no DFT is run. Our own scripts relax the crystal, and find the force constants and frequencies at the calculated wavevectors. phonopy interpolates, and the scripts sum over its modes."}, "notes": ["Dispersion: every mode's frequency in cm⁻¹ along three lines from Γ, in the reciprocal axes of the conventional cell, up to the wave that doubles the primitive cell. A point with * is interpolated."], "values": {"has_no_imaginary_phonon_by_a_learned_potential": true, "lowest_optical_phonon_at_Γ_(negative_if_imaginary)_by_a_learned_potential_in_cm⁻¹": 96, "highest_phonon_at_Γ_without_the_LO_shift_by_a_learned_potential_in_cm⁻¹": 1505, "lowest_phonon_among_the_waves_that_double_the_cell_(negative_if_imaginary)_by_a_learned_potential_in_cm⁻¹": 62, "most_imaginary_phonon_(negative_or_0_if_there_is_none)_by_a_learned_potential_in_cm⁻¹": 0, "top_of_the_phonon_spectrum_by_a_learned_potential_in_cm⁻¹": 1716, "mean_phonon_frequency_by_a_learned_potential_in_cm⁻¹": 468, "ratio_of_the_lowest_phonon_gap's_upper_edge_to_its_lower_(1_if_there_is_no_gap)_by_a_learned_potential": 2.78, "zero-point_energy_by_a_learned_potential_in_meV_per_atom": 87.0, "vibrational_entropy_at_298_K_by_a_learned_potential_in_J/(K·mol_of_atoms)": 27.0, "harmonic_heat_capacity_at_298_K_by_a_learned_potential_in_J/(K·mol_of_atoms)": 17.6}, "structure": {"cell": {"a": 5.613, "c": 6.732}, "sites": [["K", "4a", 0, 0, 0.25], ["H", "4d", 0, 0.5, 0], ["F", "8h", 0.1434, 0.6434, 0]], "relaxed_in": "r²SCAN", "starting_structure": "a measured one from the Crystallography Open Database"}, "notes_on_the_results": {"notes": ["Harmonic phonons in the learned potential PET-OMat, which learned PBE, from moving each atom in a supercell at least 16 Å across. The potential itself relaxed the crystal, to 14.22 Å³ per atom, and every value here is for that structure, which DFT didn't relax. The potential has no electric fields, so a polar insulator's LO–TO splitting is missing, and the top of its spectrum may be too low.", "Stability: no mode is imaginary at the wavevectors that were calculated, and the interpolation finds none between them, though it can miss a weak instability to a uniform strain.", "At Γ the optical modes are at 96, 96 (×2), 125 (×2), 126 (×2), 130, 138, 148, 164 (×2), 181, 613, 623, 1196 (×2), 1199, 1261 and 1505 (×2) cm⁻¹. The whole spectrum's top is 1716 cm⁻¹.", "On the zone's boundary, where a wave doubles the cell, the lowest mode at each point is 62 cm⁻¹ at q = (1/2, 1/2, 0), 82 cm⁻¹ at q = (1/2, 0, 1/2) and 82 cm⁻¹ at q = (0, 0, 1). The softest has 57% of its kinetic energy on K and 43% on F, and moves the atoms mostly along c. F moves furthest. Here q is in the reciprocal axes of the conventional cell.", "Branches, with each element's share of their kinetic energy: 16 from 0 to 220 cm⁻¹ (62% F, 37% K); 2 from 612 to 625 cm⁻¹ (100% F); 4 from 1189 to 1261 cm⁻¹ (97% H); 2 from 1505 to 1716 cm⁻¹ (98% H). The widest gap between them spans 564 cm⁻¹. The lowest gap runs from 220 to 612 cm⁻¹, and the frequency of its upper edge is 2.78 times that of its lower edge.", "The mean frequency is 468 cm⁻¹. By element it is 115 for K, 1307 for H and 224 for F. At 298 K the root-mean-square displacement along one axis, averaged over all directions, is 0.151 Å for K, 0.177 Å for H and 0.169 Å for F.", "The zero-point energy is 87.0 meV per atom, and the vibrational free energy, with it, is 43 meV per atom at 298 K, −65 at 600 K and −258 at 1000 K. At 298 K the entropy is 27.0 and the heat capacity at constant volume 17.6 J/(K·mol of atoms), which is 71% of 3R. These leave out anharmonicity, thermal expansion and any part of the electrons or spins.", "Along (ζ, 0, 0), ζ = 0: 0 (×3), 96, 96 (×2), 125 (×2), 126 (×2), 130, 138, 148, 164 (×2), 181, 613, 623, 1196 (×2), 1199, 1261, 1505 (×2); ζ = 1/4*: 23, 50, 62, 90, 94, 105, 122, 129, 129, 130, 137, 144, 148, 158, 179, 186, 614, 621, 1200, 1203, 1208, 1261, 1534, 1601; ζ = 1/2: 55, 74, 86, 88, 108, 109, 113, 125, 128, 132, 136, 139, 147, 150, 175, 200, 618, 619, 1202, 1205, 1206, 1256, 1536, 1675; ζ = 3/4*: 79, 83, 88, 91, 101, 102, 105, 109, 112, 118, 135, 150, 157, 158, 181, 202, 614, 623, 1195, 1196, 1204, 1252, 1542, 1614; ζ = 1: 82 (×2), 93, 94, 95 (×2), 104 (×2), 108 (×2), 124, 155, 164 (×2), 191, 206, 612, 625, 1189 (×2), 1205, 1251, 1566 (×2).", "Along (ζ, ζ, 0), ζ = 0: as above; ζ = 1/8*: 14, 25, 53, 91, 98, 100, 121, 125, 126, 135, 138, 140, 148, 163, 176, 181, 613, 622, 1197, 1200, 1206, 1261, 1509, 1576; ζ = 1/4*: 32, 47, 87, 93, 96, 102, 113, 128, 129, 130, 136, 138, 149, 161, 179, 200, 616, 622, 1198, 1201, 1208, 1260, 1515, 1690; ζ = 3/8*: 52, 64, 84, 88, 99, 104, 106, 130, 132, 134, 135, 136, 151, 162, 176, 198, 618, 620, 1198, 1199, 1202, 1258, 1515, 1714; ζ = 1/2: 62, 72, 83, 83, 96, 98, 100, 127, 132, 135, 135, 151, 163, 166, 173, 174, 618, 621, 1191, 1199, 1202, 1257, 1514, 1698.", "Along (0, 0, ζ), ζ = 0: as above; ζ = 1/4*: 24 (×2), 57, 92 (×2), 99, 123 (×2), 125 (×2), 128, 144, 166 (×2), 175, 182, 612, 623, 1195 (×2), 1214, 1251, 1513 (×2); ζ = 1/2: 47 (×2), 97 (×2), 98, 99, 117 (×2), 119 (×2), 127, 131, 164 (×2), 190, 216, 612, 624, 1193 (×2), 1232, 1237, 1534 (×2); ζ = 3/4*: 65 (×2), 94, 105 (×2), 108, 108 (×2), 110 (×2), 126, 131, 163 (×2), 202, 213, 612, 625, 1190 (×2), 1214, 1248, 1557 (×2); ζ = 1: 82 (×2), 93, 94, 95 (×2), 104 (×2), 108 (×2), 124, 155, 164 (×2), 191, 206, 612, 625, 1189 (×2), 1205, 1251, 1566 (×2)."]}, "run_times": {"this_calculation": ["The learned potential PET-OMat, relaxation, and finite-displacement phonons in a supercell (256 atoms, 48 displacements): 44 s on 4 vCPUs (AMD EPYC).", "phonopy, phonon spectrum and thermal properties from given force constants (8 atoms): 2 s on 4 vCPUs (Intel Xeon).", "phonopy, phonon dispersion from given force constants (8 atoms): 1 s on 4 vCPUs (Intel Xeon).", "Together these used 3.1 vCPU-minutes."]}}